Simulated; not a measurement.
{"material": "amorphous Hf₆₅Ta₃₅ oxide", "nominal_atomic_percent": {"Hf": 20.47, "O": 68.5, "Ta": 11.02}, "how_its_cells_were_made": "The learned potential PET-MAD-S 1.6 cooled 6 melts of about 100 atoms (starting temperature 4400 to 4500 K) at 96 to 99 K/ps, with its pressure corrected to DFT's, to 45% of their starting temperature, and then to 300 K in a few ps. VASP, in r²SCAN+rVV10 without spin, then relaxed each glass's atoms and volume at 0 K. Springs kept the hot anions from pairing. So fast a quench leaves more disorder than a real glass has, and the composition may really crystallise or unmix.", "cell": "Number 5 of 6. One cell's values scatter about the glass's.", "atoms_in_the_cell": {"Hf": 20, "O": 70, "Ta": 12}, "structure": {"method": "A learned potential's quench, last relaxed in r²SCAN+rVV10 by our DFT code.", "cubic_cell_side_angstrom": 10.856, "positions_angstrom": {"Hf": [[8.63, 3.67, 1.89], [10.57, 2.65, 9.92], [0.22, 8.2, 1.08], [3.52, 9.4, 6.88], [2.59, 3.67, 9.5], [5.84, 5.17, 4.61], [2.85, 6.72, 3.25], [0.47, 6.86, 5.55], [5.21, 0.98, 1.34], [8.81, 8.71, 9.46], [1.72, 1.46, 1.65], [9.84, 5.45, 8.22], [3.29, 0.49, 9.4], [5.29, 3.38, 7.51], [4.16, 1.81, 4.42], [6.42, 10.74, 8.78], [1.02, 8.31, 8.65], [3.38, 6.15, 6.87], [8.8, 3.57, 5.0], [6.32, 6.82, 8.21]], "O": [[6.66, 2.18, 8.71], [7.16, 0.44, 1.68], [4.09, 9.33, 9.87], [1.6, 1.84, 9.43], [6.99, 3.9, 5.74], [10.69, 2.83, 5.62], [10.44, 7.51, 9.99], [3.72, 5.76, 4.86], [3.15, 10.23, 5.16], [6.34, 4.74, 8.95], [4.62, 7.79, 7.24], [7.85, 0.04, 7.45], [1.12, 6.49, 1.66], [6.85, 9.48, 3.66], [6.56, 7.9, 1.26], [6.82, 8.76, 8.9], [6.79, 7.07, 3.81], [1.53, 8.07, 4.16], [2.27, 0.81, 3.49], [8.9, 3.85, 9.19], [8.3, 6.68, 8.81], [9.2, 7.06, 1.86], [8.25, 2.31, 3.24], [9.62, 7.48, 4.7], [5.42, 5.64, 2.36], [0.22, 10.55, 5.5], [9.52, 5.05, 6.32], [1.68, 8.64, 10.64], [8.1, 10.7, 10.05], [2.85, 4.87, 2.33], [2.13, 10.03, 8.21], [4.26, 8.02, 4.02], [3.89, 4.49, 10.83], [1.59, 3.3, 0.64], [5.12, 6.84, 9.83], [6.03, 3.0, 0.82], [1.33, 3.04, 3.15], [5.34, 0.59, 10.32], [8.57, 1.53, 5.49], [10.05, 1.54, 8.19], [2.68, 2.72, 5.54], [4.59, 10.14, 2.19], [10.04, 4.25, 3.23], [0.6, 4.31, 9.04], [2.04, 7.88, 6.64], [9.48, 9.35, 0.53], [7.27, 7.64, 6.46], [3.75, 7.61, 1.54], [0.9, 9.77, 2.33], [4.66, 10.76, 7.77], [5.04, 2.05, 6.15], [4.03, 2.35, 8.9], [8.55, 2.28, 0.25], [1.49, 5.22, 6.37], [1.12, 5.53, 3.99], [3.51, 4.46, 7.89], [7.66, 4.85, 3.33], [3.82, 2.28, 2.15], [2.52, 6.88, 8.98], [7.62, 5.01, 0.64], [5.41, 5.47, 6.7], [10.71, 7.09, 7.46], [10.24, 4.2, 0.74], [4.94, 3.61, 3.8], [8.53, 10.02, 5.26], [5.89, 1.02, 3.75], [9.26, 10.78, 2.79], [10.72, 1.18, 0.71], [3.04, 0.58, 0.53], [10.06, 9.57, 8.13]], "Ta": [[7.51, 6.42, 1.96], [9.56, 0.36, 6.86], [1.45, 10.07, 4.18], [7.95, 8.25, 4.92], [8.91, 0.31, 0.9], [7.18, 3.45, 9.98], [3.6, 7.7, 10.44], [1.29, 3.74, 5.05], [0.78, 4.59, 2.04], [4.51, 4.12, 1.7], [7.77, 0.49, 3.88], [5.37, 8.59, 2.67]]}}, "density": {"method": "The volume that VASP's r²SCAN+rVV10 gave after the learned potential's quench.", "known_error": "It was 4% from the measured density (root mean square) in 45 oxide glasses and dense films.", "g_per_cm3": 8.9}, "thermal_conductivity": {"method": "Calculated by the harmonic theory of Allen and Feldman, in r²SCAN+rVV10 without spin, by our plane-wave PAW DFT code. That relaxed the cell's atoms again at its volume, to 0.003 eV/Å, and found its force constants by perturbation theory, at 500 eV and Γ. They were interpolated to 4×4×4 wavevectors, with the long-ranged forces of the Born charges. A mode's diffusivity sums its couplings to the others by the heat flux, and we gave that sum's delta function a Gaussian's standard deviation of 1.1 meV, which is four spacings of the lower half of the modes. The modes have Bose–Einstein statistics, and the structure is frozen at every temperature. Anharmonicity, the long free paths of sound waves, any electrons' heat and a film's interfaces are left out.", "known_error": "It usually reads low, and it failed its check on films. For about 55 bulk oxide glasses at room temperature, it gave a median 0.8 of the measured value, and 0.65 to 1.1 for eight in ten. About a quarter of those were measured as diffusivities, which we multiplied by our own heat capacities. For 19 oxide and nitride films the median was 0.8 too, but that range was 0.5 to 1.6, and it predicted the changes between one laboratory's films no better than assuming none. In–Zn and In–Ga–Zn oxides read 0.45 to 0.75, and no oxide of Hf or Zr could be checked. Other temperatures are nearly unchecked, and the cold values can be much lower still, as Si₃N₄'s was at 100 K.", "cautions": ["Some of these results are doubtful; see the notes after them."], "at_300_k_w_per_m_k": 0.826, "along_x_y_and_z_at_300_k_w_per_m_k": [0.88, 0.855, 0.743], "by_temperature_w_per_m_k": {"100 K": 0.411, "150 K": 0.559, "200 K": 0.674, "250 K": 0.761, "300 K": 0.826, "400 K": 0.911, "500 K": 0.96, "600 K": 0.99}, "notes_on_the_results": {"cautions": ["In this cell, some interpolated modes away from Γ are imaginary, and are left out.", "In this cell, halving or doubling the Gaussian changes the value at 100 K by 14%."]}}, "dielectric_response": {"method": "Perturbation theory in r²SCAN+rVV10 by our DFT code, on a shifted 2×2×2 mesh, with the ions' part from the harmonic modes at Γ. One soft mode can dominate that part in a cell.", "known_error": "These weren't themselves checked against measurements. In 356 oxide cells both constants were a median 2% above those of a method in VASP, whose static constant erred by about 25% against measured oxides. That one was 1.6 to 1.8 times too high for five of nine films with much La or Zr, and only 0.4 to 0.6 of the four highest measured constants, those of Nb₂O₅, SrTa₂O₆, LaLuO₃ and a bismuth borate.", "electronic_dielectric_constant": 4.42, "static_dielectric_constant": 20.2, "mean_born_charges_e": {"Hf": 5.15, "O": -2.45, "Ta": 5.71}}, "run_times": ["r²SCAN+rVV10 relaxation, perturbation theory with a field and Allen–Feldman sums in our DFT code (102 atoms): 722 s on 16 vCPUs (AMD EPYC)."]}